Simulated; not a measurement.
{"formula": "Bi6SnTe10", "space_group": "R-3m", "property": "spin–orbit splittings at the band edges", "method": {"name": "r²SCAN with spin–orbit coupling", "program": "dft", "known_error": "In our tests on 11 semiconductors with no atom heavier than tellurium, r²SCAN's split-off energies were typically 5% under the measured ones (in Carrier and Wei, arXiv:cond-mat/0403409), while its gaps are usually too narrow, and its spin splittings have had only one test against measurement (Sakano et al., arXiv:1205.3005)."}, "notes": ["The bands, and so the gap, were made self-consistent with spin–orbit coupling, with no atom moved.", "The crystal has an inversion, which with time reversal keeps every level twofold, so no band's spins are split.", "The ground state's gap with the coupling is from another run, whose band edges were sought in another way.", "Coordinates of k are in the reciprocal axes of the conventional cell.", "The remaining notes are on the crystal's structure and ground state.", "The ground state's band edges weren't searched for again with spin–orbit coupling, so its gap with that may be too wide. The ground state's two gaps alone don't show whether spin–orbit coupling has inverted the bands.", "Without spin–orbit coupling, the gap in r²SCAN+rVV10 of a compound of Pb, Bi or Po can be far wider than the real one, as it is in PbTe and Bi₂Te₃.", "With spin–orbit coupling a gap in r²SCAN+rVV10 is usually too narrow, unless the bands are inverted, so it needn't be nearer the real one than the gap without."], "caution": "Some of these results are doubtful; see the notes after them.", "structure": {"cell": {"a": 4.403, "c": 105.11}, "sites": [["Bi", "6c", 0, 0, 0.2356], ["Bi", "6c", 0, 0, 0.2961], ["Bi", "6c", 0, 0, 0.4698], ["Sn", "3a", 0, 0, 0], ["Te", "6c", 0, 0, 0.0534], ["Te", "6c", 0, 0, 0.1171], ["Te", "6c", 0, 0, 0.1806], ["Te", "6c", 0, 0, 0.351], ["Te", "6c", 0, 0, 0.4148]], "relaxed_in": "r²SCAN+rVV10", "starting_structure": "a guess, made by putting other elements into another crystal's structure, and relaxing or resizing it with learned potentials"}, "values": {"r²SCAN_gap_without_the_coupling_eV": 0.67, "r²SCAN_gap_with_the_coupling_eV": 0.06, "valence_top_at": "near k = (0, 0.11, 0.09)", "conduction_bottom_at": "near k = (0, 0, 0.5)", "valence_spin_splitting_meV": 0, "valence_spin_splitting_coefficient_α_eV_Å": 0, "conduction_spin_splitting_meV": 0, "conduction_spin_splitting_coefficient_α_eV_Å": 0}, "ground_state": {"method": "r²SCAN+rVV10", "program": "dft", "energy_above_hull_meV_per_atom": 0, "magnetic_order": "none"}, "notes_on_the_results": {"notes": ["In so narrow a gap the coupling may have inverted the bands, which this calculation doesn't check.", "Without the coupling, the valence edge at the zone-boundary point k = (0, 0, 1.5) has three levels within 224 meV. With it, the second pair of levels there lies 113 meV lower than the first, and the third 182 meV lower. The closest fit to one threefold level has a split-off energy of 49 meV. That doesn't count as a value, since the fit misses one of the levels by 42 meV.", "Without the coupling, the conduction edge isn't a threefold level that lies clear of the other bands, so it gets no split-off energy."]}, "run_times": {"this_property": ["r²SCAN single point, 2 runs (17 atoms): 10 s (25 k-points) and 17 s (100 k-points) on 4 vCPUs (AMD EPYC).", "r²SCAN single point with band energies (17 atoms, 49 k-points, bands at 35 k-points): 11 s on 16 vCPUs (AMD EPYC).", "r²SCAN single point with band energies (17 atoms, 49 k-points, bands at 3 k-points): 13 s on 4 vCPUs (AMD EPYC).", "r²SCAN+SOC single point with band energies (17 atoms, 49 k-points, with a search for the band edges over many further k-points): 33 s on 16 vCPUs (AMD EPYC).", "Together these used 14 vCPU-minutes."]}}